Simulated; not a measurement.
{"formula": "MgRh7", "space_group": "Fm-3m", "property": "Bader charges", "method": {"name": "r²SCAN, with Bader's analysis of the density", "program": "our DFT code", "known_error": "In our tests on over 100 crystals, our DFT code's and VASP's mean charges of an element differed by 0.01 e in the median, and by about 0.3 e at most, in perchlorates, where our DFT code's match a calculation with all the electrons."}, "notes": ["Sites are numbered by element in the order of the structure's list, and are given only where an element's atoms differ by 0.05 e or more.", "A Bader charge is not an oxidation state: in a salt it's usually smaller, and in an alloy it also counts how the atoms share the space.", "Our own script averages the atoms' charges, and gives any maximum of the density on a bond between two like atoms of a non-metal or metalloid to those atoms.", "Electrons between the atoms, as in an electride, count as an atom's unless the density has a maximum there."], "values": {"mean_charges_e": {"Mg": 1.63, "Rh": -0.23}, "charges_of_unlike_sites_e": {"Rh1": -0.04, "Rh2": -0.26}, "mean_basin_volumes_Å3": {"Mg": 4.8, "Rh": 15.2}}, "structure": {"cell": {"a": 7.627}, "sites": [["Mg", "4a", 0, 0, 0], ["Rh", "4b", 0.5, 0.5, 0.5], ["Rh", "24d", 0, 0.25, 0.25]], "relaxed_in": "r²SCAN", "starting_structure": "a calculated one from the Alexandria database"}, "ground_state": {"method": "r²SCAN", "program": "our DFT code", "energy_above_hull_meV_per_atom": 0, "magnetic_order": "none"}, "run_times": {"this_property": ["Our DFT code, r²SCAN single point with Bader charges (8 atoms, 9×9×9 k-mesh): 11 s on 4 vCPUs (AMD EPYC)."]}}